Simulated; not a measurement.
{"formula": "NaVTcS3", "space_group": "P-1", "property": "altermagnetism and spin splitting", "method": {"name": "r²SCAN", "program": "dft", "known_error": "Its classing of a given order agreed with a second analysis for all 137 antiferromagnets in our tests, so it is as sure as the calculated order and structure."}, "notes": ["These values belong to the calculated collinear order, which may well not be the real one, and another order would have others.", "In the calculated order, spins are opposed in all of the V–V pairs at 2.90 Å and in none at 2.94 Å. The real crystal's pattern can be another.", "The remaining notes are on the crystal's structure and ground state.", "r²SCAN can choose the wrong magnetic order, or give one to a crystal that really has none."], "caution": "The crystal's structure or ground state is in some doubt; see the notes after the results.", "structure": {"cell": {"a": 3.383, "b": 7.571, "c": 9.319, "alpha": 67.66, "beta": 88.92, "gamma": 89.79}, "sites": [["Na", "2i", 0.2344, 0.0073, 0.2199], ["V", "2i", 0.2399, 0.5705, 0.0945], ["Tc", "2i", 0.2857, 0.498, 0.6324], ["S", "2i", 0.2169, 0.2906, 0.5061], ["S", "2i", 0.2613, 0.2259, 0.8729], ["S", "2i", 0.2705, 0.6749, 0.8188]], "relaxed_in": "r²SCAN", "starting_structure": "a calculated one from the Alexandria database"}, "values": {"is_altermagnet": false, "largest_spin_moment_within_a_sphere_μB": 1.69}, "ground_state": {"method": "r²SCAN", "program": "dft", "energy_above_hull_meV_per_atom": 74, "magnetic_order": "antiferromagnetic"}, "notes_on_the_results": {"notes": ["It isn't an altermagnet, since a translation takes one spin's atoms to the other's, which makes the two spins' bands the same at every k-point. None of the orders that were searched is one.", "The remaining notes are on the crystal's structure and ground state.", "The crystal's relaxation began in space group P2_1/m with 12 atoms in the primitive cell, and didn't keep that symmetry.", "A non-collinear magnetic order, of which none was calculated, is likely to be lower.", "Calculated moments can open a gap as narrow as this crystal's in one that is really a metal, as r²SCAN's do in TaSe₂, though a real gap may also be wider."]}}